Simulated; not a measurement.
{"formula": "Ba4BiSbO", "space_group": "I4mm", "property": "Seebeck coefficient against doping and temperature", "of": {"carriers": "holes"}, "method": {"name": "Boltzmann equation at a constant relaxation time, on HSE06's bands with spin–orbit coupling, as our own script fitted them to its levels and r²SCAN's", "program": "The DFT code and BoltzTraP2 26.3.1", "known_error": "In our tests on 16 doped crystals with gaps under 1 eV in r²SCAN, it missed 66 measured coefficients by 20 μV/K in the median, and nine in ten by under 70. Our checks add no k-points between the lines that a note describes, so a value can occasionally be off by several times what they show, above all where many bands cross near an edge, as in a supercell."}, "notes": ["Each mass is that of one parabolic band with as many holes and the same conductivity or Seebeck coefficient. Those are of the holes alone, and count the undoped crystal's own among them.", "While one sign of carrier conducts, the coefficient depends on how the relaxation time changes with energy, and not on its length. The second set of values has scattering in proportion to the density of states, which in doped crystals missed measurements by more, nearly always falling short, and sometimes had the wrong sign.", "The highest power factor is sought among the dopings of 10¹⁷ to 10²¹ per cm³ that give the coefficient the carriers' own sign, and leave the Fermi level within 0.5 eV of the gap.", "Doping only moves the Fermi level in the static crystal's bands, which is crude at 10²¹ per cm³. Phonon drag and polarons are left out, and whether the crystal can be so doped or so heated isn't calculated.", "The remaining notes are on the crystal's structure and ground state.", "The ground state's two gaps alone don't show whether spin–orbit coupling has inverted the bands.", "Without spin–orbit coupling, the gap in r²SCAN+rVV10 of a compound of Pb, Bi or Po can be far wider than the real one, as it is in PbTe and Bi₂Te₃.", "With spin–orbit coupling a gap in r²SCAN+rVV10 is usually too narrow, unless the bands are inverted, so it needn't be nearer the real one than the gap without."], "caution": "Some of these results are doubtful; see the notes after them.", "values": {"net_doping_per_cm3": [1e+18, 1e+19, 1e+20, 1e+21], "seebeck_coefficient_microvolt_per_K": {"300 K": [353, 172, 52, 21], "600 K": [453, 261, 101, 45], "900 K": [388, 320, 148, 65]}, "seebeck_coefficient_with_scattering_by_density_of_states_microvolt_per_K": {"300 K": [291, 112, 17, -18], "600 K": [382, 191, 40, -29], "900 K": [284, 244, 72, -33]}, "seebeck_coefficient_by_axis_microvolt_per_K": {"a": {"300 K": [353, 172, 53, 21], "600 K": [454, 262, 101, 43], "900 K": [398, 320, 147, 63]}, "c": {"300 K": [336, 150, 3, 30], "600 K": [415, 222, 76, 66], "900 K": [128, 300, 168, 100]}}, "conductivity_over_relaxation_time_1e18_per_ohm_m_s": {"300 K": [0.12, 1.1, 7.5, 25], "600 K": [0.092, 0.88, 6.6, 24], "900 K": [0.087, 0.69, 5.5, 23]}, "conductivity_over_relaxation_time_by_axis_1e18_per_ohm_m_s": {"a": {"300 K": [0.17, 1.6, 11, 35], "600 K": [0.13, 1.3, 9.7, 34], "900 K": [0.13, 1.0, 8.1, 33]}, "c": {"300 K": [0.014, 0.12, 0.42, 4.4], "600 K": [0.0085, 0.078, 0.38, 3.8], "900 K": [0.0091, 0.054, 0.37, 3.3]}}, "undoped_seebeck_coefficient_microvolt_per_K": {"300 K": 3, "600 K": -8, "900 K": -22}, "undoped_seebeck_coefficient_with_scattering_by_density_of_states_microvolt_per_K": {"300 K": -221, "600 K": -148, "900 K": -114}, "undoped_seebeck_coefficient_by_axis_microvolt_per_K": {"a": {"300 K": 43, "600 K": 24, "900 K": 4}, "c": {"300 K": -562, "600 K": -441, "900 K": -371}}, "undoped_conductivity_over_relaxation_time_1e18_per_ohm_m_s": {"300 K": 1.4e-06, "600 K": 0.0032, "900 K": 0.053}, "undoped_conductivity_over_relaxation_time_by_axis_1e18_per_ohm_m_s": {"a": {"300 K": 1.9e-06, "600 K": 0.0044, "900 K": 0.074}, "c": {"300 K": 2.7e-07, "600 K": 0.00065, "900 K": 0.011}}, "undoped_carriers_of_each_sign_per_cm3": {"300 K": 5800000000000.0, "600 K": 1.7e+16, "900 K": 3.5e+17}, "fermi_level_below_the_valence_band_top_eV": {"300 K": [-0.04, 0.03, 0.17, 0.5], "600 K": [-0.15, -0.02, 0.15, 0.48], "900 K": [-0.28, -0.1, 0.12, 0.45]}, "conductivity_mass_in_electron_masses": {"300 K": [0.24, 0.26, 0.37, 1.1], "600 K": [0.31, 0.32, 0.43, 1.2], "900 K": [0.4, 0.41, 0.51, 1.2]}, "seebeck_mass_in_electron_masses": {"300 K": [0.33, 0.35, 0.38, 0.7], "600 K": [0.37, 0.37, 0.39, 0.75], "900 K": [0.4, 0.4, 0.43, 0.74]}, "highest_power_factor_over_relaxation_time_1e10_W_per_m_K2_s": {"300 K": 3.4, "600 K": 7.8, "900 K": 12}, "doping_at_that_power_factor_per_cm3": {"300 K": 2e+19, "600 K": 4e+19, "900 K": 8e+19}, "seebeck_coefficient_at_that_power_factor_microvolt_per_K": {"300 K": 137, "600 K": 158, "900 K": 162}, "gap_of_these_bands_eV": 0.7}, "structure": {"cell": {"a": 5.237, "c": 18.701}, "sites": [["Ba", "2a", 0, 0, 0], ["Ba", "2a", 0, 0, 0.3462], ["Ba", "4b", 0, 0.5, 0.1625], ["Bi", "2a", 0, 0, 0.8028], ["Sb", "2a", 0, 0, 0.5291], ["O", "2a", 0, 0, 0.1426]], "relaxed_in": "r²SCAN+rVV10", "starting_structure": "a calculated one, made by putting other elements into a structure from the Materials Project or the Crystallography Open Database and relaxing it with the learned potential PET-OMat"}, "ground_state": {"method": "r²SCAN+rVV10", "program": "dft", "energy_above_hull_meV_per_atom": 0, "magnetic_order": "none"}, "notes_on_the_results": {"notes": ["The bands are r²SCAN's, corrected by a fit to HSE06's own levels at 55 k-points. Near the edges the fit misses a point that is left out of it by about 10 meV, on average.", "The bands have a gap of 0.70 eV, against a gap of 0.55 eV in r²SCAN with spin–orbit coupling.", "Within 0.3 eV of their top, the valence bands have maxima at the zone-boundary point k = (0, 0, 1) (one valley). Here k is in the reciprocal axes of the conventional cell. Valleys with a barrier of under 15 meV between them count as one. Where two bands cross, the interpolation can make the crossing look like a valley.", "The sums count the calculated bands' states within 1.2 eV of the band edges, with BoltzTraP2's limit on the Fermi function's argument (fd._FD_XMAX) set to 60. For the second set, our script finds the mean squared velocity at each energy in bins of 0.005 meV, on up to eight randomly shifted k-meshes.", "BoltzTraP2 interpolated the bands from 157 k-points that symmetry leaves distinct, and misses further points near the edges by about 2 meV. The crystal's lattice planes lie up to 9.4 Å apart, so each k-point near a band edge was put on a line of 12 across the zone, at right angles to those planes. As a check, the sums were repeated with lines of half as many, and with a Fourier series that is smoother from one line to the next, each time with other random shifts. That changes the given tables of Seebeck coefficients and conductivities by 2% or less, with a coefficient's size taken as at least 86 μV/K and at most 500.", "The undoped crystal's own electrons and holes change the coefficient by 10 μV/K or more up to 10¹⁸ per cm³ at 900 K, and the second set's often at heavier doping and lower temperature too. Those values hang on the gap, and on giving electrons and holes the same relaxation time.", "The undoped values hang on the gap, and the coefficient above all on the assumption that electrons and holes have the same relaxation time. At 300 K the two sets disagree even in its sign, so the bands alone don't settle it. At 300 and 600 K they hold only for a perfect crystal, since a real one's defects can outnumber so few carriers.", "The values without an axis are for grains of all orientations side by side. It can conduct under 5% as well along c as it does at best, so the coefficient there is of little use, and a few carriers of the other sign can set it."]}, "run_times": {"this_property": ["r²SCAN single point, 2 runs (7 atoms): 7 s (36 k-points) and 25 s (147 k-points) on 4 vCPUs.", "r²SCAN single point with band energies, 2 runs (7 atoms, 36 k-points): 15 s (bands at 10 k-points) and 20 s (bands at 50 k-points) on 4 vCPUs.", "r²SCAN+SOC single point with band energies, 4 runs (7 atoms, 36 k-points): from 8 s (bands at 20 k-points) to 95 s (bands at 47 k-points) on 16 vCPUs, summing to 2.8 min.", "r²SCAN+SOC single point with band energies, 3 runs (7 atoms, 36 k-points): from 17 s (bands at 4 k-points) to 27 s (bands at 6 k-points) on 4 vCPUs, summing to 64 s.", "Gaussian-process model of a hybrid's correction to the bands, 4 runs: 1 to 2 s each on 4 vCPUs (Intel Xeon), summing to 6 s.", "HSE06+SOC single point with band energies, 3 runs (7 atoms, 25 k-points, light settings): from 2.5 min (bands at 15 k-points) to 3.6 min (bands at 19 k-points) on 16 vCPUs (AMD EPYC), summing to 9.2 min.", "BoltzTraP2, band interpolation and Boltzmann transport, 3 runs (7 atoms, 20 bands): from 18 s (157 irreducible k-points) to 26 s (115 irreducible k-points) on 4 vCPUs (AMD EPYC), summing to 70 s.", "BoltzTraP2, band interpolation and search for valleys (7 atoms, 20 bands, 78 irreducible k-points): 5 s on 4 vCPUs (AMD EPYC).", "Together these used 3.4 vCPU-hours."]}}